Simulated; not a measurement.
{"formula": "MgS", "space_group": "Fm-3m", "property": "the elastic constants, and the bulk, shear and Young's moduli", "method": {"name": "small strains, starting from the crystal as relaxed in vdW-DF-cx", "program": "VASP 6.6.1", "run_in": "vdW-DF-cx", "as_run": ["VASP strained the relaxed crystal, in vdW-DF-cx."], "in_general": "The cell is strained slightly along each independent direction, its atoms are relaxed, and the elastic constants are read from the stresses, in the ground state's own method and magnetic order. The moduli are Hill's means for a dense polycrystal at 0 K. They say how a perfect crystal gives at first, and nothing of when it yields or breaks. Our DFT code, VASP or ABINIT gives the forces and stresses, and our own scripts fit the constants to them. Outside our DFT code they also relax the atoms, and they correct VASP's stress for its cutoff."}, "notes": ["VASP strained the relaxed crystal, in vdW-DF-cx."], "values": {"bulk_modulus_in_GPa": 76, "shear_modulus_in_GPa": 55, "Young's_modulus_in_GPa": 133}, "structure": {"cell": {"a": 5.205}, "sites": [["Mg", "4a", 0, 0, 0], ["S", "4b", 0.5, 0.5, 0.5]], "relaxed_in": "vdW-DF-cx", "starting_structure": "a measured one from the Crystallography Open Database"}, "notes_on_the_results": {"notes": ["Elastic constants in GPa (atoms relaxed under strains of about 1%): C₁₁ = 151, C₁₂ = 39.1, C₄₄ = 54.6.", "A polycrystal, by Hill's mean: bulk modulus 76.4 GPa, shear modulus 55.1 GPa, Young's modulus 133 GPa, Poisson's ratio 0.21."]}, "run_times": {"this_calculation": ["The learned potential PET-OMat, finite-difference Hessian to precondition DFT's relaxation, 2 runs (2 atoms): 1 s each on 4 vCPUs (AMD EPYC).", "VASP, vdW-DF-cx relaxation in a fixed cell for the elastic constants, 2 runs (2 atoms, 8×8×8 k-mesh, 1 step): 11 to 17 s each on 16 vCPUs (AMD EPYC).", "Together these used 7.6 vCPU-minutes."]}}